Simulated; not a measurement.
{"material": "amorphous SiO₂/largely crystalline HfO₂ with an oxide layer of 50% In and 50% Li, at 3.6×10¹⁴ cations/cm²", "family": "thinner and thicker dipole layers between amorphous silica and largely crystalline hafnia", "design": {"dopant": "Li", "codopant": "In", "share": 50, "cations": 4}, "added_cations_1e14_per_cm2": {"In": 1.81, "Li": 1.81}, "method": "Learned potentials made this structure. NEP89 quenched the two films, and PET-MAD relaxed them, and then, with every mass set to 25 u, melted the middle of the stack at 5000 K, held it at 3200 K for 4.5 ps, cooled it to 1400 K in 9 ps and then to 100 K, and relaxed it. r²SCAN at 500 eV (PAW, Γ point, dipole correction) then relaxed it for up to 12 steps, towards 0.12 eV/Å. Atoms tagged 0 stayed where the potentials put them, and those tagged 2 moved as one body. The undoped stacks' and crystalline oxides' values were calculated beforehand in the DFT code, with the same PAW files. A threshold shift is the vacuum step of a blank, which is the same stack with a layer of HfO₂, less this stack's. The blank's layer has as many cations as this one. What HSE06 adds to the blank is taken from a blank with eight. No cell was tested for whether bonds still join the silica to the hafnia.", "check_against_measurements": "At this dose the method failed its check. With La, Al and Y, mean shifts from the blank were 0.165 V off, where predicting no shift gives 0.166, though the three came out in the measured order. From the stack with no layer, which wasn't the check's zero, they were 0.05 V off. The measured values were interpolated or scaled from other doses, and the other elements and quantities are unchecked at this one. No measured shift was compared for In. No measured shift was compared for Li.", "limits": "There is no silicon channel, gate metal or fixed charge, and the layer was put at the interface by hand. The potentials have no explicit long-range electrostatics. PET-MAD's energies favour large dipoles more than r²SCAN's do, so it probably exaggerates differences between layers. The slab's free faces can set its gap. The melt's height is fixed by an assumed volume for each oxide, which the added thickness mostly repeats.", "note": "This is one small glass. Its step scatters from glass to glass by 0.6 to 1.2 V, depending on the layer, so only the mean of many is a prediction. A state's shares are as the DFT code divides it among the atoms, and another division would give other shares.", "zero_of_the_shifts": "The blank only adds HfO₂ to HfO₂, which should shift nothing, yet its vacuum step lies 0.21 ± 0.05 V from that of the stack with no layer, for an unknown cause. So the zero of these shifts is unsure by about that much, and those from the blank were mostly more negative than the measured ones.", "threshold_shift_of_all_cells_V": {"mean": -0.477, "standard_error": 0.083, "cells": 128, "mean_from_the_stack_with_no_layer": -0.264}, "r2SCAN": {"vacuum_step_hafnia_less_silica_eV": 1.739, "slab_gap_eV": 2.662, "highest_filled_state_shares": {"O": 0.95, "Si": 0.0, "Hf": 0.05, "In": 0.0, "Li": 0.0}, "lowest_empty_state_shares": {"O": 0.69, "Si": 0.28, "Hf": 0.0, "In": 0.01, "Li": 0.02}, "threshold_shift_V": -3.281, "largest_force_left_eV_per_angstrom": 0.092, "dopants": {"In": {"effective_coordination_number": 4.32, "oxygen_bond_angstrom": 2.103, "share_of_its_oxygens_on_Si": 0.38, "share_of_its_oxygens_on_Hf": 0.62}, "Li": {"effective_coordination_number": 3.42, "oxygen_bond_angstrom": 1.962, "share_of_its_oxygens_on_Si": 0.75, "share_of_its_oxygens_on_Hf": 0.25}}, "Si_O_Si_bridges": 44, "oxygens_on_one_Si": 8, "O_O_bonds": 0}, "structure_from_the_learned_potentials": {"cell_angstrom": [10.5, 10.5, 28.0], "elements": "O Si Si Si O O O Si O O O O O O O Si O O Si Si O O Si O O Si O O Si O Si O Si O Si O O O Si O O O O O Si Si O O O Si O O O O Si O O Si O O O O O Si O Si O Si Si Si O O O O O Hf O Hf O O Hf Hf Hf Hf Hf O O O Hf O O O O Hf O Hf O O O O O O O O O O O O O Hf O Hf Hf O Hf Hf O O O O Hf Hf O O O Hf O O Hf O Hf Hf Hf O O O Hf O O O O Hf O O In O Li O O O In Li", "tags": "11101010011010101100010010001110100001111110111101101010100001010011101011112111111121212122222122121222122212212221111121112221112222112212212111111111", "positions_angstrom": [[0.748, 7.58, 13.566], [6.135, 9.487, 10.618], [1.661, 7.021, 12.345], [6.634, 8.382, 7.714], [5.003, 1.027, 12.933], [3.826, 2.789, 9.029], [7.369, 10.055, 11.518], [9.465, 2.589, 8.482], [0.504, 2.255, 8.018], [7.214, 4.923, 11.501], [0.856, 7.298, 10.932], [0.215, 10.23, 7.976], [5.481, 8.208, 11.357], [9.564, 5.928, 6.294], [5.121, 0.248, 10.43], [0.152, 10.073, 6.34], [3.301, 4.007, 14.406], [6.045, 2.679, 10.891], [8.408, 1.641, 6.045], [4.251, 2.934, 7.489], [5.741, 6.997, 7.716], [5.293, 6.243, 13.195], [5.97, 5.375, 7.637], [7.142, 5.053, 6.573], [9.641, 9.2, 10.545], [5.689, 0.572, 6.307], [8.088, 7.968, 7.171], [10.138, 7.206, 8.605], [10.466, 1.666, 11.147], [1.651, 5.392, 12.452], [6.016, 4.271, 10.62], [8.391, 1.663, 7.68], [3.355, 3.543, 10.37], [6.766, 9.087, 9.156], [2.854, 0.858, 6.353], [1.548, 0.157, 5.681], [4.211, 0.313, 5.637], [1.118, 0.969, 10.219], [10.0, 7.686, 10.157], [7.479, 0.891, 14.511], [4.445, 4.72, 10.718], [1.598, 1.528, 14.748], [0.574, 2.821, 12.181], [4.683, 4.481, 7.19], [9.656, 7.554, 13.947], [4.742, 7.683, 12.75], [8.902, 6.263, 13.236], [9.405, 2.343, 10.083], [3.076, 2.492, 6.428], [7.189, 2.482, 14.843], [1.819, 4.072, 10.269], [6.43, 4.784, 9.073], [8.647, 6.847, 10.625], [9.149, 4.119, 8.085], [8.597, 5.689, 11.8], [2.651, 0.53, 7.963], [4.878, 8.764, 13.932], [9.586, 7.378, 7.072], [9.504, 0.503, 5.646], [8.792, 3.213, 5.646], [6.974, 1.133, 5.456], [3.501, 2.339, 11.438], [6.045, 9.573, 6.801], [4.968, 1.525, 11.443], [5.433, 1.809, 7.344], [8.686, 4.574, 6.592], [9.718, 0.68, 12.158], [8.901, 9.798, 11.891], [0.859, 4.336, 11.561], [1.196, 0.878, 8.597], [10.249, 2.51, 16.636], [10.424, 8.464, 6.174], [8.725, 2.527, 18.827], [6.801, 0.26, 17.152], [9.394, 7.489, 15.503], [8.07, 6.71, 16.807], [10.168, 1.285, 20.728], [3.096, 3.638, 18.396], [3.099, 2.034, 17.123], [8.571, 3.144, 14.268], [2.283, 5.144, 15.764], [10.235, 3.863, 18.366], [3.147, 9.012, 18.442], [10.289, 9.225, 18.484], [6.668, 5.064, 22.117], [1.373, 2.673, 18.966], [4.92, 9.016, 22.481], [1.51, 4.831, 17.626], [4.92, 7.648, 21.011], [4.888, 7.922, 18.847], [3.164, 3.814, 20.531], [6.668, 6.532, 20.722], [10.172, 3.814, 20.534], [10.168, 5.063, 22.12], [3.166, 1.285, 20.726], [8.588, 1.226, 17.357], [4.916, 3.767, 22.482], [1.421, 9.013, 22.483], [7.078, 2.552, 16.495], [10.167, 6.533, 20.727], [1.389, 7.872, 18.833], [1.42, 3.766, 22.494], [1.418, 0.956, 22.544], [8.418, 0.959, 22.542], [0.576, 4.619, 14.811], [8.415, 6.211, 22.54], [6.675, 3.812, 20.534], [4.919, 0.957, 22.536], [9.154, 5.298, 17.644], [4.919, 2.398, 21.01], [6.676, 9.061, 20.528], [10.484, 2.844, 14.666], [1.418, 7.648, 21.008], [1.417, 6.21, 22.541], [8.419, 7.65, 21.009], [6.601, 9.171, 18.406], [4.875, 2.749, 18.91], [9.012, 8.854, 13.187], [5.868, 3.315, 14.337], [10.147, 10.391, 16.756], [10.168, 10.31, 22.114], [1.608, 0.705, 16.708], [4.726, 10.404, 18.418], [3.416, 6.608, 15.227], [3.17, 6.534, 20.726], [6.671, 10.313, 22.113], [10.17, 9.062, 20.527], [8.55, 10.305, 18.791], [5.21, 1.544, 17.353], [6.732, 8.366, 16.521], [1.418, 2.401, 21.017], [8.42, 2.402, 21.015], [3.168, 10.309, 22.113], [8.424, 3.768, 22.492], [4.016, 4.579, 16.817], [6.704, 5.668, 15.903], [3.167, 5.062, 22.118], [6.672, 1.284, 20.723], [8.35, 7.798, 18.633], [4.92, 6.21, 22.544], [8.422, 9.016, 22.484], [5.096, 5.186, 14.926], [3.168, 9.061, 20.526], [2.638, 9.518, 16.506], [3.749, 2.035, 14.244], [3.126, 7.628, 12.339], [8.399, 5.332, 9.353], [9.842, 4.792, 11.212], [1.466, 10.414, 18.621], [4.687, 0.781, 15.569], [6.19, 9.89, 15.047], [3.343, 8.451, 15.117]]}, "structure_after_r2SCAN": {"cell_angstrom": [10.5, 10.5, 28.0], "elements": "O Si Si Si O O O Si O O O O O O O Si O O Si Si O O Si O O Si O O Si O Si O Si O Si O O O Si O O O O O Si Si O O O Si O O O O Si O O Si O O O O O Si O Si O Si Si Si O O O O O Hf O Hf O O Hf Hf Hf Hf Hf O O O Hf O O O O Hf O Hf O O O O O O O O O O O O O Hf O Hf Hf O Hf Hf O O O O Hf Hf O O O Hf O O Hf O Hf Hf Hf O O O Hf O O O O Hf O O In O Li O O O In Li", "tags": "11101010011010101100010010001110100001111110111101101010100001010011101011112111111121212122222122121222122212212221111121112221112222112212212111111111", "positions_angstrom": [[0.777, 7.58, 13.522], [6.144, 9.486, 10.624], [1.709, 7.019, 12.322], [6.634, 8.382, 7.714], [5.014, 0.983, 12.908], [3.826, 2.789, 9.029], [7.386, 10.053, 11.504], [9.465, 2.589, 8.482], [0.504, 2.255, 8.018], [7.278, 4.888, 11.452], [0.904, 7.298, 10.899], [0.215, 10.23, 7.976], [5.5, 8.192, 11.325], [9.564, 5.928, 6.294], [5.138, 0.247, 10.397], [0.152, 10.073, 6.34], [3.382, 3.965, 14.315], [6.051, 2.669, 10.874], [8.408, 1.641, 6.045], [4.251, 2.934, 7.489], [5.741, 6.997, 7.716], [5.37, 6.2, 13.126], [5.97, 5.375, 7.637], [7.142, 5.053, 6.573], [9.65, 9.193, 10.536], [5.689, 0.572, 6.307], [8.088, 7.968, 7.171], [10.138, 7.206, 8.605], [10.475, 1.664, 11.151], [1.705, 5.392, 12.416], [6.025, 4.264, 10.634], [8.391, 1.663, 7.68], [3.366, 3.536, 10.38], [6.766, 9.087, 9.156], [2.854, 0.858, 6.353], [1.548, 0.157, 5.681], [4.211, 0.313, 5.637], [1.118, 0.96, 10.21], [10.024, 7.679, 10.168], [7.527, 0.851, 14.405], [4.456, 4.713, 10.719], [1.646, 1.485, 14.715], [0.615, 2.807, 12.16], [4.683, 4.481, 7.19], [9.698, 7.547, 13.942], [4.791, 7.644, 12.738], [8.94, 6.246, 13.25], [9.411, 2.338, 10.076], [3.076, 2.492, 6.428], [7.282, 2.441, 14.759], [1.834, 4.058, 10.252], [6.43, 4.784, 9.073], [8.683, 6.832, 10.644], [9.149, 4.119, 8.085], [8.638, 5.67, 11.819], [2.651, 0.53, 7.963], [4.97, 8.724, 13.908], [9.586, 7.378, 7.072], [9.504, 0.503, 5.646], [8.792, 3.213, 5.646], [6.974, 1.133, 5.456], [3.513, 2.314, 11.414], [6.045, 9.573, 6.801], [4.978, 1.506, 11.435], [5.433, 1.809, 7.344], [8.686, 4.574, 6.592], [9.734, 0.666, 12.144], [8.911, 9.789, 11.891], [0.894, 4.324, 11.564], [1.196, 0.878, 8.597], [10.321, 2.535, 16.627], [10.424, 8.464, 6.174], [8.816, 2.564, 18.802], [6.902, 0.271, 17.154], [9.46, 7.499, 15.496], [8.144, 6.699, 16.807], [10.267, 1.306, 20.715], [3.19, 3.647, 18.373], [3.185, 2.042, 17.068], [8.661, 3.09, 14.155], [2.38, 5.099, 15.695], [10.34, 3.88, 18.37], [3.254, 9.002, 18.446], [10.382, 9.235, 18.484], [6.767, 5.085, 22.103], [1.482, 2.695, 18.935], [5.018, 9.037, 22.468], [1.618, 4.814, 17.553], [5.018, 7.669, 20.997], [4.987, 7.925, 18.822], [3.262, 3.835, 20.517], [6.767, 6.553, 20.709], [10.27, 3.834, 20.52], [10.266, 5.084, 22.106], [3.265, 1.306, 20.712], [8.685, 1.241, 17.361], [5.014, 3.788, 22.468], [1.519, 9.034, 22.469], [7.186, 2.524, 16.405], [10.266, 6.554, 20.713], [1.483, 7.89, 18.814], [1.519, 3.787, 22.48], [1.516, 0.976, 22.53], [8.517, 0.98, 22.529], [0.661, 4.578, 14.731], [8.513, 6.232, 22.527], [6.774, 3.832, 20.52], [5.018, 0.978, 22.522], [9.274, 5.321, 17.61], [5.017, 2.419, 20.996], [6.774, 9.082, 20.514], [10.549, 2.811, 14.671], [1.516, 7.668, 20.994], [1.516, 6.23, 22.527], [8.517, 7.671, 20.995], [6.695, 9.182, 18.407], [4.961, 2.754, 18.867], [9.025, 8.827, 13.169], [5.968, 3.29, 14.258], [10.245, 10.409, 16.744], [10.267, 10.331, 22.1], [1.71, 0.661, 16.698], [4.813, 10.409, 18.391], [3.485, 6.566, 15.127], [3.268, 6.554, 20.713], [6.769, 10.334, 22.099], [10.269, 9.083, 20.513], [8.653, 10.326, 18.788], [5.283, 1.536, 17.329], [6.806, 8.361, 16.51], [1.516, 2.421, 21.004], [8.519, 2.423, 21.002], [3.266, 10.33, 22.099], [8.522, 3.788, 22.478], [4.132, 4.542, 16.718], [6.805, 5.654, 15.849], [3.266, 5.083, 22.104], [6.77, 1.305, 20.709], [8.43, 7.811, 18.604], [5.018, 6.231, 22.53], [8.52, 9.037, 22.47], [5.2, 5.133, 14.899], [3.266, 9.082, 20.512], [2.736, 9.482, 16.49], [3.784, 1.981, 14.27], [3.174, 7.619, 12.304], [8.399, 5.271, 9.437], [9.881, 4.786, 11.209], [1.568, 10.427, 18.595], [4.774, 0.734, 15.547], [6.282, 9.855, 15.051], [3.483, 8.416, 15.135]]}, "run_times": ["melt and quench of 2 cells with the learned potential PET-MAD, 64 runs (152 atoms): 3,425 to 6,943 s each on 4 vCPUs (AMD EPYC, Intel Xeon).", "r²SCAN relaxation, 128 runs (152 atoms): 103 to 882 s each on 16 vCPUs (AMD EPYC, Intel Xeon).", "HSE06 single point, 4 runs (152 atoms): 341 to 690 s each on 16 vCPUs (AMD EPYC, Intel Xeon)."]}